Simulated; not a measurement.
{"step": "H2* + O* → OH* + H*", "face": "CsCl-type RuSi(110)", "about": "Part of a network of reactions for the thermal atomic layer deposition of RuSi on itself. The slab was cut from the crystal at rev-vdW-DF2's lattice (a = 2.931 Å), and is 6.3 Å thick, with its lowest 50% of atoms held and Ru and Si outermost. In rev-vdW-DF2 it had the lowest surface energy of 8 endings of 5 low-index faces that aren't polar, each in its smallest cell, at chemical potentials midway between those of the film's equilibria with its two neighbouring solids. In rev-vdW-DF2's tests of this slab with Cl, CO and an adatom, a finer k-mesh than the energies' moved an energy of adsorption by up to 0.03 eV (1.5%), a wider cell (where the site was the same) by 0.02 eV (1.1%), and more held layers by 0.04 eV (2.2%), where the percentages are of those energies' mean size. The film is taken to be this form of the crystal, though it may grow in another, or be amorphous.", "method": "Plane-wave PAW DFT in our DFT code. rev-vdW-DF2 made the structures and vibrations, from starts that learned potentials proposed, and r²SCAN+rVV10, optB88-vdW and RPBE are single points on those structures. optB88-vdW is close kin to rev-vdW-DF2, so their agreement shows little, and RPBE has no dispersion, so it binds large fragments too weakly. A star marks what is adsorbed. Each fragment is alone in its cell on a clean face, where a film that grows is crowded and rough. Energies are electronic, with no zero-point energy unless they say so. The slab is Ru32Si32, with its lowest 32 atoms held, in a cell of 0.97 nm² by 22.5 Å, with a dipole correction. Its k-mesh is 2×2 shifted for structures and 3×3 for energies, which are extrapolated from a Gaussian smearing of 0.2 eV. Each energy had a search for lower electronic states. rev-vdW-DF2's also tested for a magnet, and the other methods have spin only where it found one. Wavenumbers are with the slab held still, so by the reduced mass the stretch of a bond to one of its atoms is too low, by up to about half where that atom is much the lighter. Reactants and products are each at their lowest found, and apart, from runs that aren't among those timed here. For a metal complex that any cycle doses, a whole silane, H2, O2, O3 and N2O, that is only among the forms in which it lands from the gas. Atoms count as bonded within 1.22 times the sum of their covalent radii plus 0.1 Å, and hollows of different stacking aren't told apart.", "search": "The learned potential PET-MAD began 18 scans and 40 guesses with the bonds half made, and refined the lowest, which it also tried at 24 other places. Another learned potential climbed from 32 copies of the lowest tops. DFT tried 2 of the lowest paths, and a lower one may exist. Moves between sites and conformers are taken to be faster than the step. One calculator jumped between all these structures, which is the likely cause of any warning on its trajectory's energy.", "known_errors": ["Against 15 barriers of small molecules on Ru, Rh, Ir and NiAl, derived from measurements (three are those of functionals that match molecular beams, one of them RPBE), the mean absolute error was 0.41 eV (46% of the mean size) in rev-vdW-DF2, 0.50 (55%) in r²SCAN+rVV10, 0.35 (39%) in optB88-vdW and 0.16 (18%) in RPBE. On average rev-vdW-DF2 put the 7 from the gas 0.56 eV (77%) too low, the 5 splittings on the surface 0.29 eV (31%) too low and the 3 recombinations 0.28 eV (22%) too high. In rev-vdW-DF2, 29 differences between them of over 0.2 eV (0.87 on average) were 58% off, and 86% had the right sign. So rev-vdW-DF2 missed our pass mark (0.2 eV and 25%, with differences under 50% off and 85% right in sign). RPBE met it. Trends between faces are barely tested. No measured case had a halogen, a precursor or a large ligand, or was on Mo or a silicide.", "A random 162 steps were searched again on PET-MAD alone, about three times as hard and from another seed. In rev-vdW-DF2 its top was over 0.1 eV lower (about 14% of a typical barrier) in 24, and that much higher in 11. Only 10 of the lower ones were converged saddles that lead to the products, and those were at most 0.5 eV lower.", "As a test of the program alone, VASP made r²SCAN+rVV10 single points on the same structures for 1099 steps of smaller fragments without spin. Its barriers differed from our DFT code's by a mean 0.004 eV (0.6% of their mean size), and by at most 0.03."], "outcome": "The top is a saddle that was converged on DFT's forces, with a negative curvature along its mode. DFT relaxations from its two sides gave the structures before and after it. Those could stop at 0.05 eV/Å, so either may be a shelf and no true minimum.", "top_above_the_reactants_eV": {"rev-vdW-DF2": 0.77, "r²SCAN+rVV10": 0.88, "optB88-vdW": 0.76, "RPBE": 0.73, "range": "0.15 eV, 19% of their mean size (0.12 eV without RPBE)"}, "reaction_energy_eV": {"rev-vdW-DF2": -0.05, "r²SCAN+rVV10": 0.1, "optB88-vdW": -0.19, "RPBE": -0.36, "range": "0.46 eV, 263% of their mean size (0.29 eV without RPBE)", "signs": "differ"}, "rates": {"about": "By transition-state theory, at kT/h over the highest in free energy of the top and the two sides, with no tunnelling, diffusion or count of equivalent paths. Where two fragments meet, a constant is per site, and is to be multiplied by both coverages. The adsorbate's atoms vibrate harmonically on a rigid slab, with imaginary modes and those under 50 cm⁻¹ raised to that, which understates the entropy of what is loosely bound.", "°C": [200, 300, 400], "forward": {"rev-vdW-DF2_zero_point_change_to_the_top_eV": -0.04, "rev-vdW-DF2_prefactor_over_the_top_at_300_°C_per_s": "4.6e+12", "log10_rate_constant_per_s": {"rev-vdW-DF2": [4.9, 6.3, 7.2], "r²SCAN+rVV10": [3.7, 5.3, 6.4], "optB88-vdW": [5.0, 6.3, 7.3], "RPBE": [5.3, 6.6, 7.5], "range": [1.6, 1.3, 1.1], "range_without_RPBE": [1.3, 1.0, 0.9]}}, "backward": {"rev-vdW-DF2_zero_point_change_to_the_top_eV": -0.09, "rev-vdW-DF2_prefactor_over_the_top_at_300_°C_per_s": "8.1e+11", "log10_rate_constant_per_s": {"rev-vdW-DF2": [4.1, 5.5, 6.4], "r²SCAN+rVV10": [4.6, 5.8, 6.7], "optB88-vdW": [2.8, 4.3, 5.4], "RPBE": [1.2, 3.0, 4.3], "range": [3.4, 2.8, 2.4], "range_without_RPBE": [1.8, 1.5, 1.3]}}}, "in_rev-vdW-DF2": {"apart": {"H2*": "H to 1 Ru (×2)", "O*": "O to 2 Ru and 1 Si", "H*": "H to 1 Ru", "OH*": "O to 1 Si"}, "along_the_path": {"before": {"eV_against_the_top_on_the_structures_mesh": -0.1, "parting_H1–H2_Å": 0.83, "forming_H1–O3_Å": 1.98, "bonded": "H to 1 Ru (×2); O to 1 Ru and 1 Si"}, "top": {"eV_against_the_top_on_the_structures_mesh": 0.0, "parting_H1–H2_Å": 0.96, "forming_H1–O3_Å": 1.41, "bonded": "H to 1 Ru (×2); O to 1 Ru and 1 Si"}, "after": {"eV_against_the_top_on_the_structures_mesh": -0.84, "parting_H1–H2_Å": 2.42, "forming_H1–O3_Å": 0.97, "bonded": "H to 1 Ru; O to 1 Si"}}, "at_the_top": {"bonds_to_the_slab_Å": {"H1–Ru(s)": [1.96], "H2–Ru(s)": [1.76], "O3–Si(s)": [1.66], "O3–Ru(s)": [2.25]}, "own_bonds_Å": {"H1–H2": 0.96}, "bader_charge_e": -1.24, "bader_charges_e": {"H1": 0.3, "H2": -0.2, "O3": -1.33}, "work_function_eV": {"clean": 5.14, "with_it": 5.22}, "d_band_centre_of_the_bonded_atoms_when_clean_eV": -1.33, "largest_move_of_a_slab_atom_Å": 0.3, "wavenumbers_cm-1": "854i 228 286 437 646 901 948 1456 1805", "structure_Å": "H1 0.00 0.00 1.53; H2 0.90 0.32 1.68; O3 -1.31 -0.48 1.34; Ru(s) 1.09 0.24 -0.07; Si(s) -1.90 0.43 0.09; Ru(s) -0.70 -2.09 -0.11"}}, "run_times": ["a search for a fragment's poses with the learned potential PET-MAD (66 atoms): 206 s on 16 vCPUs (AMD EPYC).", "a search for a step's saddles with the learned potential PET-MAD (67 atoms): 859 s on 16 vCPUs (AMD EPYC).", "rev-vdW-DF2 search for a saddle and its ends in our DFT code, with the learned potential PET-MAD choosing the steps (67 atoms): 464 s on 16 vCPUs (AMD EPYC).", "rev-vdW-DF2 relaxation of a slab in our DFT code (64 atoms): 22 s on 16 vCPUs (AMD EPYC).", "rev-vdW-DF2 single point on a slab in our DFT code, with a search for lower electronic states, 3 runs (64 to 67 atoms): 13 to 281 s each on 16 vCPUs (AMD EPYC).", "r²SCAN+rVV10 single point on a slab in our DFT code, with a search for lower electronic states, 2 runs (64 to 67 atoms): 57 to 116 s each on 16 vCPUs (AMD EPYC).", "optB88-vdW single point on a slab in our DFT code, with a search for lower electronic states, 2 runs (64 to 67 atoms): 25 to 36 s each on 16 vCPUs (AMD EPYC).", "RPBE single point on a slab in our DFT code, with a search for lower electronic states, 2 runs (64 to 67 atoms): 15 to 34 s each on 16 vCPUs (AMD EPYC).", "searches for saddles and their ends with a learned potential, and not DFT (67 atoms): 10 s on one shared H100.", "rev-vdW-DF2 force constants of an adsorbate by finite differences in our DFT code (67 atoms): 196 s on 16 vCPUs (AMD EPYC)."]}